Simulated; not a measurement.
{"formula": "Sc2CBr2", "space_group": "P-3m1", "property": "band gap", "method": {"name": "HSE06, without phonons or spin–orbit coupling, but for the values that name the coupling", "program": "dft", "known_error": "In our tests on 150 semiconductors to which it gave 1 to 4 eV, HSE06 missed the measured gap by 0.3 eV on average, and was up to about 1 eV too narrow in ionic ones."}, "notes": ["In our tests on 16 gaps under 4 eV, HSE06 with the coupling was 0.2 eV narrower than measured on average, and it can be 1 eV narrower in an ionic crystal."], "values": {"band_gap_eV": 1.49, "gap_type": "indirect", "valence_top_at": "Γ", "conduction_bottom_at": "M", "least_direct_gap_eV": 2.01, "least_direct_gap_at": "M", "band_gap_with_spin_orbit_eV": 1.42}, "structure": {"cell": {"a": 3.504, "c": 9.359}, "sites": [["Sc", "2d", "1/3", "2/3", 0.1294], ["C", "1a", 0, 0, 0], ["Br", "2d", "1/3", "2/3", 0.6756]], "relaxed_in": "r²SCAN+rVV10", "starting_structure": "a calculated one from the Open Quantum Materials Database"}, "ground_state": {"method": "r²SCAN+rVV10", "program": "dft", "energy_above_hull_meV_per_atom": 0, "band_gap_eV": 0.97, "magnetic_order": "none"}, "notes_on_the_results": {"notes": ["The gap with spin–orbit coupling is HSE06's, less the 0.07 eV that the coupling takes from the gap in r²SCAN on this structure."]}, "run_times": {"this_property": ["HSE06 single point with band energies (5 atoms, 144 k-points, bands at 3 k-points): 10 s on 16 vCPUs (AMD EPYC).", "r²SCAN single point, 2 runs (5 atoms): 3 s (144 k-points) and 4 s (432 k-points) on 4 vCPUs (Intel Xeon).", "r²SCAN single point with band energies, 3 runs (5 atoms, 243 k-points): from 4 s (bands at 22 k-points) to 7 s (bands at 20 k-points) on 4 vCPUs (Intel Xeon), summing to 18 s.", "r²SCAN+SOC single point with band energies (5 atoms, 144 k-points, with a search for the band edges over many further k-points): 14 s on 16 vCPUs (Intel Xeon).", "Together these used 8.1 vCPU-minutes.", "Of these, the runs added for a study of the band edges with spin–orbit coupling (methods run: r²SCAN, r²SCAN+SOC) used 5.4 vCPU-minutes.", "A calculation may also rest on runs that weren't added for it."]}}